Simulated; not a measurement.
{"subject": "Diffusion of one W adatom at a close-packed step of Rh(100)", "series": ["Adatoms at a close-packed step of Rh(100), in which the adatom changes", "W adatoms at a close-packed step of metals' fcc (100) faces, in which the substrate's metal changes"], "substrate": "The cell has Rh₈₀ and one adatom, in 10.69 × 12.25 Å at 84°, and is 23.4 Å high. It was cut from the fcc crystal (a = 3.780 Å in PBEsol), with close-packed rows along x, and its lowest 40 atoms are held. The slab is the vicinal (9 1 1) face, whose straight steps have no kinks and lie only four or five rows apart. The clean slab was relaxed in each semilocal method, also from one random shake, which found nothing lower by over 0.02 eV. No other reconstruction was tried, whatever the real face does.", "method": {"PBEsol": "Plane-wave PAW in the DFT code, with a cutoff of 420 eV (the middle of a smooth one), 3 × 3 k-points centred on Γ, Gaussian smearing of 0.15 eV extrapolated to zero, and a dipole correction. Spin is collinear, with a free moment. Each site and saddle is converged to 0.03 eV/Å on DFT's own forces, and each saddle's DFT curvature along its path is negative or nearly zero, unless a doubt says otherwise. Forces had an SCF tolerance of 1e-6 eV an atom, which is looser than the default. Each energy had the default, and the program's search for lower electronic states. In a magnetic slab that search keeps the order of the slab's moments.", "r²SCAN+rVV10": "Converged in the same way at its own lattice constant (+0.2%), with a cutoff of 450 eV. Its points began at PBEsol's, and it had no search of its own for other sites or paths.", "RPBE": "Converged in the same way at its own lattice constant (+1.9%), with a cutoff of 420 eV. Its points began at PBEsol's, and it had no search of its own for other sites or paths.", "search": "The learned potential PET-MAD-S v1.6.0, corrected to this case's 38 PBEsol points, proposed the structures. From 23 unlike places it found 5 sites and traced 5 paths between sites, and 3 exchanges with one surface atom, of which DFT followed the lowest if it came within about 0.6 eV of the hops. Every energy here is DFT's, but which sites a saddle joins, and the stability of each point in other directions, rest on that corrected potential.", "left_out": "The energies have no zero-point or thermal part, and no spin–orbit coupling. The cell is neutral, and the surface has no defects but those named."}, "known_errors": ["Against 5 measured barriers along steps, r²SCAN+rVV10's median error is 35% (0.27 eV), and against 10 measured Ehrlich–Schwoebel barriers it is 0.15 eV (120% of their mean size), with 0.68 eV the worst. PBEsol's are 39% and 136%, and RPBE's 30% and 98%. Always guessing the median measured value would err by 18% and 0.05 eV (44%), so both miss our marks. It was noticed afterwards that one measured descent probably counts from a trap at the step's brink. Counted so, r²SCAN+rVV10's median error falls to 0.10 eV (85%), which still misses. Real steps have kinks, at which descent can be easier. On flat faces, mostly of metals, r²SCAN+rVV10's barriers have a median error of 26% against 87 measurements, which misses our mark of 20%.", "Against 26 measured adsorption energies of metal atoms, nearly all on metals, r²SCAN+rVV10's median error is 26% (0.53 eV; always guessing the measured median gives 15%), and it binds too strongly in 21. That misses our mark of 10%.", "A harder search from other starts, begun on another potential, was made for 7 random cases of this sort (1 slower one had not ended, and may do worse). It changed none of 27 barriers by over 0.03 eV, and 1 more had a value in only one of the searches. Rearranged structures are only met by chance, and it met one over 0.1 eV below the usual search's lowest in none of those cases.", "In 4 random cases at steps, one more layer with a finer k-mesh and more vacuum changed barriers by a mean of 0.02 eV (4% of their mean size) and at most 0.05 eV, and adsorption energies by a mean of 0.01 eV (1% or less of their mean size) and at most 0.01 eV. It changed one case's Ehrlich–Schwoebel barriers by more, from +0.09 to -0.06 eV by a hop, and from -0.07 to -0.16 by exchange. Wider terraces weren't tried. "], "meanings": "An adsorption energy is from the clean slab and the free atom, and is negative where the atom binds. The terrace's hop runs along the step, between the first and second rows behind the edge's own. A barrier for descending counts from the lowest site at the brink, or from the terrace's if the brink has none. An Ehrlich–Schwoebel barrier is the descent's saddle less that of the terrace's hop. In an exchange the adatom takes the place of an atom of the edge, and pushes it out to the step's foot. Exchange on the terrace and along the foot isn't covered, though on some (100) faces it is the terrace's easier move.", "doubts": ["Some of these results are doubtful; see the notes after them."], "energies_eV": {"barrier for hopping on the terrace": {"PBEsol": 1.671, "r²SCAN+rVV10": 1.697, "RPBE": 1.584}, "barrier for hopping along the step's foot": {"PBEsol": 1.061, "r²SCAN+rVV10": 1.06, "RPBE": 0.974}, "barrier for descending by a hop": {"PBEsol": 2.252, "r²SCAN+rVV10": 2.154, "RPBE": 1.992}, "Ehrlich–Schwoebel barrier, by a hop": {"PBEsol": 0.92, "r²SCAN+rVV10": 0.851, "RPBE": 0.735}, "barrier for descending by exchange": {"PBEsol": 0.508, "r²SCAN+rVV10": 0.376, "RPBE": 0.342}, "Ehrlich–Schwoebel barrier, by exchange": {"PBEsol": -0.825, "r²SCAN+rVV10": -0.927, "RPBE": -0.915}, "adsorption energy at the step's foot": {"PBEsol": -8.79, "r²SCAN+rVV10": -7.951, "RPBE": -7.237}, "adsorption energy in the rearranged structure": {"PBEsol": -8.951}}, "agreement_between_methods": ["The barrier for hopping along the step's foot spans 0.087 eV among these 3 methods, or 8% of their mean size.", "The adsorption energy at the step's foot spans 1.553 eV among these 3 methods, or 19% of their mean size.", "Of descent by a hop and descent by exchange, descent by exchange is lower in PBEsol, r²SCAN+rVV10 and RPBE.", "They agree on the sign of each energy that more than one of them gives."], "rates_per_second": {"about": "At 25, 100, 250 and 400 °C, for crossing one copy of that saddle from the site that its barrier counts from, by transition-state theory with no tunnelling or recrossing. Every method takes PBEsol's prefactors, which treat the adatom alone, on a held slab, as a quantum harmonic oscillator. The prefactors haven't been checked against measurements, and an error of 0.1 eV in a barrier changes a rate 49-fold at 25 °C and 5.6-fold at 400 °C.", "hopping on the terrace": {"prefactor": "2.3e12, 2.3e12, 2.3e12, 2.4e12 (from vibrations of 3.5, 3.5 and 5.0 THz at the site, and 4.5 and 5.8 THz across the saddle)", "PBEsol": "1.3e-16, 6.3e-11, 1.9e-4, 7.3e-1", "r²SCAN+rVV10": "4.8e-17, 2.8e-11, 1.1e-4, 4.6e-1", "RPBE": "3.9e-15, 9.5e-10, 1.3e-3, 3.3e0", "fastest_over_slowest": "81, 34, 12, 7"}, "hopping along the step's foot": {"prefactor": "3.7e12, 3.7e12, 3.7e12, 3.7e12 (from vibrations of 3.4, 3.4 and 4.9 THz at the site, and 2.9 and 5.3 THz across the saddle)", "PBEsol": "4.3e-6, 1.7e-2, 2.2e2, 4.2e4", "r²SCAN+rVV10": "4.5e-6, 1.8e-2, 2.3e2, 4.3e4", "RPBE": "1.3e-4, 2.6e-1, 1.5e3, 1.9e5", "fastest_over_slowest": "30, 15, 6.9, 4.5"}, "descending by a hop": {"prefactor": "2.4e12, 2.4e12, 2.4e12, 2.4e12 (from vibrations of 3.2, 3.4 and 5.1 THz at the site, and 4.3 and 5.4 THz across the saddle)", "PBEsol": "2.1e-26, 9.4e-19, 4.9e-10, 3.4e-5", "r²SCAN+rVV10": "9.5e-25, 2.0e-17, 4.3e-9, 1.8e-4", "RPBE": "5.2e-22, 3.0e-15, 1.6e-7, 3.0e-3", "fastest_over_slowest": "2.5e4, 3.2e3, 3.2e2, 88"}, "descending by exchange": {"prefactor": "2.3e12, 2.3e12, 2.3e12, 2.4e12 (assumed to be that for hopping on the terrace, so these rates may be tenfold off or more)", "PBEsol": "6.1e3, 3.2e5, 3.0e7, 3.7e8", "r²SCAN+rVV10": "1.0e6, 2.0e7, 5.6e8, 3.6e9", "RPBE": "3.9e6, 5.6e7, 1.2e9, 6.5e9", "fastest_over_slowest": "6.4e2, 1.7e2, 40, 17"}}, "sites_and_saddles_in_PBEsol": {"terrace site": {"nearest_neighbours_A": "2 Rh at 2.36, 2 Rh at 2.37", "distance_beyond_the_edge's_row_A": -3.94, "height_over_the_edge's_row_A": 1.54, "most_displaced_atom_of_the_slab": "Rh, by 0.14 Å", "adatom's_Bader_charge_e": 0.77, "adatom's_Hirshfeld_moment_muB": 0.0, "change_in_the_work_function_eV": -0.47, "atoms_around_the_adatom_A": "W 0.00 0.00 0.00; Rh -1.38 1.55 -1.14; Rh 1.38 1.55 -1.14; Rh 1.37 -1.17 -1.55; Rh -1.37 -1.17 -1.55; Rh 0.00 0.46 -3.26"}, "saddle on the terrace": {"energy_over_the_terrace_site_eV": 1.671, "nearest_neighbours_A": "2 Rh at 2.20", "distance_beyond_the_edge's_row_A": -3.95, "height_over_the_edge's_row_A": 1.7, "most_displaced_atom_of_the_slab": "Rh, by 0.19 Å", "adatom's_Bader_charge_e": 0.64, "adatom's_Hirshfeld_moment_muB": 0.0, "change_in_the_work_function_eV": -0.47, "adatom's_rough_share_of_the_motion_along_the_path": 0.94, "atoms_around_the_adatom_A": "W 0.00 0.00 0.00; Rh 0.00 1.73 -1.36; Rh 0.00 -1.24 -1.82; Rh -2.66 -1.07 -1.77; Rh 2.66 -1.07 -1.77; Rh 2.67 1.56 -1.39; Rh -2.67 1.57 -1.39; Rh -1.34 0.50 -3.40; Rh 1.34 0.50 -3.40"}, "site at the brink": {"energy_over_the_terrace_site_eV": 0.339, "nearest_neighbours_A": "2 Rh at 2.36, 2 Rh at 2.39", "distance_beyond_the_edge's_row_A": -1.3, "height_over_the_edge's_row_A": 1.54, "most_displaced_atom_of_the_slab": "Rh, by 0.15 Å", "adatom's_Bader_charge_e": 0.74, "adatom's_Hirshfeld_moment_muB": 0.0, "change_in_the_work_function_eV": -0.49, "atoms_around_the_adatom_A": "W 0.00 0.00 0.00; Rh 1.37 -1.14 -1.55; Rh -1.37 -1.14 -1.55; Rh -1.38 1.52 -1.24; Rh 1.38 1.52 -1.24; Rh 0.00 0.49 -3.28"}, "saddle of the descent by a hop": {"energy_over_the_terrace_site_eV": 2.591, "nearest_neighbours_A": "2 Rh at 2.20", "distance_beyond_the_edge's_row_A": 0.71, "height_over_the_edge's_row_A": 1.61, "most_displaced_atom_of_the_slab": "Rh, by 0.17 Å", "adatom's_Bader_charge_e": 0.58, "adatom's_Hirshfeld_moment_muB": 0.63, "cell's_moment_muB": 0.6, "change_in_the_work_function_eV": -0.54, "adatom's_rough_share_of_the_motion_along_the_path": 0.96, "atoms_around_the_adatom_A": "W 0.00 0.00 0.00; Rh -1.46 -0.44 -1.59; Rh 1.47 -0.44 -1.58; Rh 0.00 1.21 -3.15; Rh 1.35 -3.06 -2.05; Rh -1.35 -3.06 -2.05; Rh 0.00 -1.48 -3.64"}, "saddle of the descent by exchange": {"energy_over_the_terrace_site_eV": 0.847, "nearest_neighbours_A": "1 Rh at 2.28, 1 Rh at 2.30, 1 Rh at 2.35, 1 Rh at 2.42, 1 Rh at 2.58", "distance_beyond_the_edge's_row_A": -1.12, "height_over_the_edge's_row_A": 0.88, "most_displaced_atom_of_the_slab": "Rh, by 0.80 Å", "adatom's_Bader_charge_e": 0.82, "adatom's_Hirshfeld_moment_muB": 0.0, "change_in_the_work_function_eV": -0.15, "adatom's_rough_share_of_the_motion_along_the_path": 0.32, "atoms_around_the_adatom_A": "W 0.00 0.00 0.00; Rh -1.23 1.90 -0.29; Rh -1.28 -1.68 -0.90; Rh 1.81 1.39 -0.60; Rh 1.69 -1.45 -0.95; Rh 0.27 0.22 -2.55; Rh -2.35 0.22 -2.59; Rh 0.30 2.90 -2.18; Rh 0.29 -2.44 -3.03; Rh 2.98 0.23 -2.66; Rh -3.73 1.28 -0.68; Rh -3.79 -1.35 -1.06"}, "site at the step's foot": {"nearest_neighbours_A": "2 Rh at 2.40, 1 Rh at 2.42, 1 Rh at 2.43, 1 Rh at 2.62", "distance_beyond_the_edge's_row_A": 2.68, "height_over_the_edge's_row_A": -0.22, "most_displaced_atom_of_the_slab": "Rh, by 0.14 Å", "adatom's_Bader_charge_e": 0.84, "adatom's_Hirshfeld_moment_muB": 0.0, "change_in_the_work_function_eV": -0.22, "atoms_around_the_adatom_A": "W 0.00 0.00 0.00; Rh 1.39 -1.04 -1.65; Rh -1.39 -1.04 -1.65; Rh -1.36 1.59 -1.22; Rh 1.36 1.59 -1.22; Rh 0.00 -2.62 -0.13; Rh 0.00 0.57 -3.37; Rh 2.70 -2.71 -0.17; Rh -2.70 -2.71 -0.17"}, "saddle along the step's foot": {"energy_over_the_terrace_site_eV": 0.617, "nearest_neighbours_A": "1 Rh at 2.27, 1 Rh at 2.40, 1 Rh at 2.48, 1 Rh at 2.53", "distance_beyond_the_edge's_row_A": 2.15, "height_over_the_edge's_row_A": 0.15, "most_displaced_atom_of_the_slab": "Rh, by 0.27 Å", "adatom's_Bader_charge_e": 0.79, "adatom's_Hirshfeld_moment_muB": 0.0, "change_in_the_work_function_eV": -0.18, "adatom's_rough_share_of_the_motion_along_the_path": 0.71, "atoms_around_the_adatom_A": "W 0.00 0.00 0.00; Rh -0.20 -0.46 -2.22; Rh 1.21 -2.04 -0.36; Rh -1.52 -1.92 -0.38; Rh -0.19 2.07 -1.43; Rh 2.48 -0.40 -1.92; Rh -2.89 -0.42 -1.97; Rh 2.48 2.18 -1.61; Rh -2.87 2.18 -1.62; Rh -0.20 -3.12 -2.42; Rh 1.16 1.17 -3.66; Rh -1.56 1.17 -3.67"}, "rearranged structure": {"energy_over_the_terrace_site_eV": -0.605, "nearest_neighbours_A": "1 Rh at 2.52, 4 Rh at 2.56, 2 Rh at 2.62, 1 Rh at 2.63", "distance_beyond_the_edge's_row_A": 0.05, "height_over_the_edge's_row_A": -0.03, "most_displaced_atom_of_the_slab": "Rh, by 2.57 Å, with its neighbours 1 W at 2.52, 2 Rh at 2.54, 2 Rh at 2.68 Å", "adatom's_Bader_charge_e": 0.89, "adatom's_Hirshfeld_moment_muB": 0.0, "change_in_the_work_function_eV": -0.13, "atoms_around_the_adatom_A": "W 0.00 0.00 0.00; Rh 0.00 2.48 0.45; Rh -1.35 1.58 -1.50; Rh 1.32 -1.07 -1.92; Rh -1.33 -1.07 -1.92; Rh 1.35 1.58 -1.50; Rh 2.61 -0.05 0.07; Rh -2.62 -0.05 0.07; Rh 0.00 -2.62 -0.29; Rh 0.00 0.55 -3.61; Rh 2.67 -2.67 -0.33; Rh -2.68 -2.67 -0.33"}}, "clean_surface": {"work_function_eV": {"PBEsol": 5.1, "r²SCAN+rVV10": 5.05, "RPBE": 4.79}, "largest_Hirshfeld_moment_of_an_atom_muB": {"PBEsol": 0.0, "r²SCAN+rVV10": 0.63, "RPBE": 0.0}}, "free_atom": {"moment_muB": {"PBEsol": 6.0, "r²SCAN+rVV10": 6.0, "RPBE": 6.0}, "note": "Each is that method's lowest state, while the real atom has 4 unpaired electrons (by ASE's table)."}, "notes_on_the_results": {"doubts": ["The search met a structure in which the atom has gone beneath the surface, or displaced or reacted with its atoms, and which is 0.16 eV lower in PBEsol. So any barriers are those of a metastable adatom. In PBEsol that structure is the exchange's end.", "For the terrace site, saddle on the terrace, site at the brink, saddle of the descent by a hop, saddle of the descent by exchange, site at the step's foot, saddle along the step's foot and clean slab, the program warned in r²SCAN+rVV10 that it couldn't confirm the electronic state as the lowest.", "The clean slab is magnetic in r²SCAN+rVV10 (up to 0.63 μB on an atom), but not in PBEsol and RPBE. That magnetism may be an error of the functional, which its values then carry."]}, "run_times": ["r²SCAN+rVV10 relaxation of a bulk metal in the DFT code (1 atoms): 9 s on 8 vCPUs (AMD EPYC).", "r²SCAN+rVV10 relaxation of a clean slab (80 atoms): 2,379 s on 16 vCPUs (AMD EPYC).", "PBEsol relaxation of a bulk metal in the DFT code (1 atoms): 8 s on 8 vCPUs (AMD EPYC).", "PBEsol relaxation of a clean slab, 2 runs (80 atoms): 96 to 329 s each on 16 vCPUs (AMD EPYC).", "search for sites and paths on the learned potential PET-MAD-S v1.6.0 (81 atoms): 437 s on 8 vCPUs (AMD EPYC).", "PBEsol single points that steer the search in the DFT code, 5 runs (81 atoms): 196 to 483 s each on 16 vCPUs (AMD EPYC, Intel Xeon, Intel Xeon Platinum 8488C).", "search for sites and paths on the learned potential PET-MAD-S v1.6.0, corrected to the DFT points so far, 3 runs (81 atoms): 411 to 612 s each on 8 vCPUs (AMD EPYC).", "PBEsol points that settle a minimum, and its search for lower states, in the DFT code, 4 runs (81 atoms): 517 to 786 s each on 16 vCPUs (AMD EPYC, Intel Xeon).", "PBEsol points that settle a saddle, and its search for lower states, in the DFT code, 5 runs (81 atoms): 881 to 1,719 s each on 16 vCPUs (AMD EPYC, Intel Xeon).", "PBEsol single point of a clean slab, with the search for lower states, in the DFT code (80 atoms): 294 s on 16 vCPUs (AMD EPYC).", "PBEsol states of a free atom in the DFT code (1 atoms): 13 s on 8 vCPUs (AMD EPYC).", "PBEsol single points for the adatom's vibrations in the DFT code, 6 runs (81 atoms): 193 to 1,956 s each on 16 vCPUs (AMD EPYC, Intel Xeon).", "r²SCAN+rVV10 single point of a clean slab, with the search for lower states, in the DFT code (80 atoms): 3,438 s on 16 vCPUs (AMD EPYC).", "r²SCAN+rVV10 states of a free atom in the DFT code (1 atoms): 31 s on 8 vCPUs (AMD EPYC).", "r²SCAN+rVV10 points that settle a minimum, and its search for lower states, in the DFT code, 3 runs (81 atoms): 1,500 to 4,443 s each on 16 vCPUs (AMD EPYC).", "r²SCAN+rVV10 points that settle a saddle, and its search for lower states, in the DFT code, 4 runs (81 atoms): 4,032 to 15,275 s each on 16 vCPUs (AMD EPYC, Intel Xeon).", "RPBE relaxation of a bulk metal in the DFT code (1 atoms): 8 s on 8 vCPUs (AMD EPYC).", "RPBE relaxation of a clean slab, 2 runs (80 atoms): 199 to 441 s each on 16 vCPUs (AMD EPYC).", "RPBE single point of a clean slab, with the search for lower states, in the DFT code (80 atoms): 369 s on 16 vCPUs (AMD EPYC).", "RPBE states of a free atom in the DFT code (1 atoms): 13 s on 8 vCPUs (AMD EPYC).", "RPBE points that settle a minimum, and its search for lower states, in the DFT code, 3 runs (81 atoms): 616 to 671 s each on 16 vCPUs (AMD EPYC).", "RPBE points that settle a saddle, and its search for lower states, in the DFT code, 4 runs (81 atoms): 529 to 1,284 s each on 16 vCPUs (AMD EPYC, Intel Xeon)."]}